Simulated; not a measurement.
{"formula": "Tl2ErInI6", "space_group": "R3", "property": "band gap", "method": {"name": "HSE06, without phonons or spin–orbit coupling, but for the values that name the coupling", "program": "our DFT code", "known_error": "In our tests on six semiconductors with 4f electrons in the core, HSE06's gap was narrower than the measured one, mostly an edge of absorption, by 0.35 eV on average and by up to 0.6."}, "notes": ["Real 4f levels can lie within the gap, and absorb light below it.", "In our tests on five halides of Tl or Pb, HSE06's gap with the coupling was 0.4 to 1.0 eV narrower than the measured one.", "Coordinates of k are in the reciprocal axes of the conventional cell.", "The remaining notes are on the crystal's structure and ground state.", "Er is calculated as trivalent, with its 4f electrons held in the core, so their moment and levels are left out. Its PAW file is pslibrary's, regenerated with an added f projector that was set by agreement with VASP.", "The ground state's values with spin–orbit coupling are our DFT code's without it, plus the changes that VASP finds in r²SCAN, since our DFT code can't add it with our PAW files that hold 4f electrons in the core."], "caution": "The crystal's structure or ground state is in some doubt; see the notes after the results.", "structure": {"cell": {"a": 8.572, "c": 20.699}, "sites": [["Tl", "3a", 0, 0, 0], ["Tl", "3a", 0, 0, 0.4784], ["Er", "3a", 0, 0, 0.6909], ["In", "3a", 0, 0, 0.2011], ["I", "9b", 0.0233, 0.404, 0.4378], ["I", "9b", 0.0613, 0.6828, 0.2702]], "relaxed_in": "r²SCAN+rVV10", "starting_structure": "a calculated one from the Alexandria database"}, "values": {"band_gap_eV": 3.16, "gap_type": "indirect", "valence_top_at": "zone-boundary point k = (0, 0, 1.5)", "conduction_bottom_at": "zone-boundary point k = (0.5, 0, 0.5)", "least_direct_gap_eV": 3.27, "least_direct_gap_at": "zone-boundary point k = (0, 0, 1.5)", "band_gap_with_spin_orbit_eV": 3.03, "least_direct_gap_with_spin_orbit_eV": 3.11}, "ground_state": {"method": "r²SCAN+rVV10", "program": "our DFT code", "energy_above_hull_meV_per_atom": 50, "band_gap_eV": 2.71, "band_gap_with_spin_orbit_eV": 2.58, "magnetic_order_without_4f_moments": "none"}, "notes_on_the_results": {"notes": ["The gap with spin–orbit coupling is HSE06's, less the 0.13 eV that the coupling takes from the gap in VASP's r²SCAN on this structure. That is only an estimate, and may be too wide, since VASP's band edges weren't searched for. The least direct gap with it is estimated in the same way. The coupling can't be added in our DFT code, since our PAW files with 4f electrons in the core are only scalar-relativistic.", "The remaining notes are on the crystal's structure and ground state.", "The ground state's band edges weren't searched for again with spin–orbit coupling, so its gap with that may be too wide."]}, "run_times": {"this_property": ["Our DFT code, HSE06 single point with band energies (10 atoms, 3×3×3 k-mesh, bands at 6 k-points): 3.1 min on 16 vCPUs (Intel Xeon)."]}}